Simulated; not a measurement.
{"formula": "Ca5Zn2Ga", "space_group": "I4/mcm", "property": "magnetic ground state among collinear orders", "method": {"name": "r²SCAN", "program": "dft", "known_error": "On metals with no moment on V to Ni or in an f shell in our tests, it told rightly whether a magnet has a net moment or is an antiferromagnet in 4 of 7, gave moments to 7 of 18 that have no magnetic order, and made weak magnets' moments several times too large. Its competing phases and elements may have used any of our builds. Put on one zero, their energies agreed within 0.13 meV per atom in nine of ten, but about one magnetic run in fifty ended in another state."}, "notes": ["The moments are spins alone, and a site's is that within a sphere whose radius is about 0.4 of its atom's shortest bond.", "The polarisation is averaged over about 0.1 eV."], "caution": "Some of these results are doubtful; see the notes after them.", "values": {"magnetic_order": "ferromagnetic", "kind_of_order_is_decided_in_this_method": false, "net_moment_μB_per_formula_unit": 0.3, "magnetisation_T": 0.015, "site_moments_μB": {"Ga": -0.09}, "spin_polarisation_at_fermi_level_percent": 30, "list_of_orders": [{"order": "parallel spins", "energy_meV_per_magnetic_atom": 0}, {"order": "no moments", "energy_meV_per_magnetic_atom": 9.3}]}, "structure": {"cell": {"a": 7.687, "c": 15.755}, "sites": [["Ca", "4c", 0, 0, 0], ["Ca", "16l", 0.179, 0.679, 0.1489], ["Zn", "8h", 0.3894, 0.8894, 0], ["Ga", "4a", 0, 0, 0.25]], "relaxed_in": "r²SCAN", "starting_structure": "a calculated one from the Alexandria database"}, "ground_state": {"method": "r²SCAN", "program": "dft", "energy_above_hull_meV_per_atom": 1}, "notes_on_the_results": {"notes": ["By their coarse meshes of k-points, the list's energies can be several meV off.", "The magnetic order is undecided, since no order with opposed spins was tried. The values are for parallel spins. DFT often gives a metal weak moments that the real one lacks, so this one's may not be real.", "This is the lowest state found from two collinear starts. The list's distances and energies, per Ga, are from rougher runs with fewer k-points, on the structure relaxed from parallel spins. With the full k-points, and relaxed only where that promised a gain, the best other state lies 10.1 meV per Ga higher. Most of the moment lies outside the spheres of the atoms that count as magnetic, so these energies aren't couplings between those atoms' spins."]}}